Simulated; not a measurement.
{"formula": "K2MnVBr6", "space_group": "P2_1/c", "property": "effective masses", "method": {"name": "r²SCAN+U+rVV10 without spin–orbit coupling or phonons, as the bare bands' conductivity masses, averaged over each edge's carriers at 300 K", "program": "The DFT code and BoltzTraP2 26.3.1"}, "notes": ["A carrier's mass is the harmonic mean over directions.", "The distance to the next band is the least at one k-point, among the states within 0.1 eV of the edge.", "A density-of-states mass is that of one band with both spins which would hold as many carriers.", "The moments are held in their order, which a real crystal may have lost at 300 K. Another order, even of nearly the same energy, can halve or double a heavy mass.", "These masses can depend strongly on the U, and with the same U two codes differed by a quarter in one of our tests. Real carriers in such a crystal may hop as small polarons, which are left out.", "The remaining notes are on the crystal's structure and ground state.", "In our tests on five chlorides and bromides, the gap in r²SCAN with a U was up to 1.5 eV too narrow.", "r²SCAN+U+rVV10 can choose the wrong magnetic order, or give one to a crystal that really has none."], "caution": "Some of these results are doubtful; see the notes after them.", "values": {"electron_mass_mₑ": 1.1, "electron_masses_by_direction_mₑ": {"at 4° from the normal to the ab plane": 1.0, "along b": 1.1, "at 4° from a": 1.3}, "electron_density_of_states_mass_mₑ": 1.1, "effective_density_of_conduction_states_at_300_K_per_cm3": 3.1e+19, "conduction_bottom_at": "Γ", "distance_to_the_next_conduction_band_of_its_spin_eV": 0.0, "distance_to_the_conduction_bottom_of_the_other_spin_eV": 0.6, "hole_mass_mₑ": 4.1, "hole_masses_by_direction_mₑ": {"at 4° from the normal to the ab plane": 3.7, "along b": 4.3, "at 4° from a": 4.6}, "hole_density_of_states_mass_mₑ": 4.3, "effective_density_of_valence_states_at_300_K_per_cm3": 2.3e+20, "valence_top_at": "Γ", "distance_to_the_next_valence_band_of_its_spin_eV": 0.0, "distance_to_the_valence_top_of_the_other_spin_eV": 1.46}, "structure": {"cell": {"a": 7.202, "b": 7.484, "c": 12.653, "beta": 124.64}, "sites": [["K", "4e", 0.2751, 0.0736, 0.7502], ["Mn", "2a", 0, 0, 0], ["V", "2d", 0.5, 0, 0.5], ["Br", "4e", 0.1679, 0.0062, 0.2511], ["Br", "4e", 0.2371, 0.6975, 0.0401], ["Br", "4e", 0.3458, 0.2002, 0.0399]], "relaxed_in": "r²SCAN+U+rVV10 (U = 1.7 eV on Mn and 1 eV on V)", "starting_structure": "a calculated one from the Alexandria database"}, "ground_state": {"method": "r²SCAN+U+rVV10", "program": "dft", "energy_above_hull_meV_per_atom": 32, "magnetic_order": "ferromagnetic"}, "notes_on_the_results": {"on_the_method": {"known_error": "We have no test on magnets or on bands as narrow as its holes', whose masses depend strongly on the functional and the U, and whose real carriers often hop as small polarons."}}, "run_times": {"this_property": ["r²SCAN+U+rVV10 single point with band energies, 6 runs (20 atoms, 128 k-points, spin-polarised): from 52 s (bands at 25 k-points) to 2.4 min (bands at 320 k-points) on 16 vCPUs (Intel Xeon), summing to 11 min.", "BoltzTraP2, band interpolation and Boltzmann transport (20 atoms, 8 bands, 510 irreducible k-points): 11 s on 4 vCPUs (AMD EPYC).", "Together these used 2.8 vCPU-hours."]}}